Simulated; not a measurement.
{"formula": "SrLa5F17", "space_group": "P1", "property": "Bader charges", "method": {"name": "r²SCAN, with Bader's analysis of the density", "program": "our DFT code", "known_error": "In our tests on over 100 crystals, our DFT code's and VASP's mean charges of an element differed by 0.01 e in the median, and by about 0.3 e at most, in perchlorates, where our DFT code's match a calculation with all the electrons."}, "notes": ["A Bader charge is not an oxidation state: in a salt it's usually smaller, and in an alloy it also counts how the atoms share the space.", "Our own script averages the atoms' charges, and gives any maximum of the density on a bond between two like atoms of a non-metal or metalloid to those atoms.", "The remaining notes are on the crystal's structure and ground state.", "The gap of a halide in r²SCAN is typically 25 to 35% too narrow, by our tests."], "caution": "The crystal's structure or ground state is in some doubt; see the notes after the results.", "structure": {"cell": {"a": 7.118, "b": 7.215, "c": 7.342, "alpha": 89.28, "beta": 89.6, "gamma": 60.61}, "sites": [["Sr", "1a", 0.0011, 0.009, -0.0025], ["La", "1a", 0.3438, 0.3278, 0.0323], ["La", "1a", 0.3442, 0.0101, 0.5267], ["La", "1a", 0.6478, 0.3584, 0.5311], ["La", "1a", 0.6794, 0.6729, 0.0323], ["La", "1a", 0.9943, 0.6639, 0.5312], ["F", "1a", 0.0257, 1.0074, 0.6452], ["F", "1a", 0.0276, 0.6378, 0.2016], ["F", "1a", 0.2601, 1.0301, 0.2131], ["F", "1a", 0.299, 0.3774, 0.6947], ["F", "1a", 0.3167, 0.6861, 0.4738], ["F", "1a", 0.3693, 0.3096, 0.3607], ["F", "1a", 0.3497, 0.6587, 0.9999], ["F", "1a", 0.383, 0.0038, 0.8597], ["F", "1a", 0.6571, 0.646, 0.6958], ["F", "1a", 0.6643, 0.0032, 0.1074], ["F", "1a", 0.7062, 0.3468, 0.2072], ["F", "1a", 0.6618, 0.2883, 0.8516], ["F", "1a", 0.6568, 0.7094, 0.3614], ["F", "1a", 0.6809, 0.009, 0.5483], ["F", "1a", 0.9437, 0.7316, 0.8485], ["F", "1a", 0.9955, 0.3384, 0.4886], ["F", "1a", 1.0035, 0.3519, -0.0401]], "relaxed_in": "r²SCAN", "starting_structure": "a calculated one from the Materials Project"}, "values": {"mean_charges_e": {"Sr": 1.74, "La": 2.4, "F": -0.81}, "mean_basin_volumes_Å3": {"Sr": 16.4, "La": 17.2, "F": 13.3}}, "ground_state": {"method": "r²SCAN", "program": "our DFT code", "energy_above_hull_meV_per_atom": 28, "magnetic_order": "none"}, "notes_on_the_results": {"notes": ["The remaining notes are on the crystal's structure and ground state.", "The crystal's relaxation moved far from the starting structure."]}, "run_times": {"this_property": ["Our DFT code, r²SCAN single point with Bader charges (23 atoms, 120 k-points): 26 s on 16 vCPUs (AMD EPYC)."]}}